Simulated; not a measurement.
{"reaction": "SiH2Br2 → SiHBr2 + H", "what": "Loss of H from dibromosilane as a radical, in the gas", "about": "Each species is calculated as one uncharged molecule in vacuum, in its lowest form found, whatever its form in a real solid, liquid or vapour. Molecules are chosen to fill series, and some have never been made.", "series": ["Loss of H from MH2Br2 as a radical, in the gas", "Loss of H from SiH2Z2 as a radical, in the gas", "Loss of H from SiHₙBr₄₋ₙ as a radical, in the gas"], "method": {"program": "The DFT code, in Gaussian basis sets, with all electrons and scalar relativity (X2C).", "structures": "Shapes, conformers and spins were searched with the learned potential OrbMol-v2. The lowest few of each spin were then relaxed in PBE0-D3(BJ), which also gave the harmonic vibrations. That used x2c-TZVPPall on C and H, and the energies' basis on other atoms.", "energies": "Single points on those structures, each with a search for lower electronic states, in x2c-TZVPPall (quadruple zeta from K on) with added diffuse functions, and with no counterpoise correction. Open shells are unrestricted, and so is a singlet where that lowers it. Each species has the spin that is lowest in ωB97M-V, which is the main method. ωB97M(2) is a double hybrid.", "CCSD(T)": "On restricted Hartree–Fock orbitals, in x2c-TZVPPall, plus MP2's change on going to x2c-QZVPPall with added diffuse functions. Hf to Hg instead have cc-pwCVTZ-PP and cc-pwCVQZ-PP, with core potentials. The valence is correlated, with any shells just under it, and the rest is frozen. It isn't extrapolated to a complete basis.", "thermal_terms": "An ideal gas at 1 bar, of rigid rotors with PBE0-D3(BJ)'s unscaled harmonic vibrations. The entropy of modes under about 100 cm⁻¹ is damped by Grimme's formula. Only one conformer counts, so entropies and free energies of floppy molecules are rough. All the methods share these terms, and the spin–orbit shift.", "charges_and_bond_orders": "Intrinsic charges and spin populations come from the DFT code's own form of intrinsic atomic orbitals, and bond orders are Wiberg–Mayer indices in similar orbitals.", "spin_orbit_coupling": "Only degenerate radicals' first-order lowering is counted, from their PBE0 orbitals, or for a free atom from the DFT code's built-in PBE atom."}, "check_against_measurements": "On 36 measured main-group bond enthalpies (nearly all to H, halogens or alkyls, and none of them to Ga or In), ωB97M-V is off by a mean of 10 kJ/mol (3.1%), and passes the marks that were set beforehand. Its changes between like molecules are 18% off, and 40 of the 40 clear ones have the right sign. The other methods' mean errors are PBE0-D3(BJ) 4.7% on 39, r²SCAN-D4 5.4% on 39, ωB97M(2) 3.3%, CCSD(T) 3.3% on 38. Cases that the two ωB97M functionals were probably fitted to don't count for those.", "check_of_the_search": "Of 139 random reactions that were searched again, with 2.5 times the effort and other random starts, 0 of 263 species and 2 of 32 saddles came out over 4 kJ/mol lower. The largest fall in a barrier was 41 kJ/mol (13%). The reaction enthalpies moved by a mean of 0.1 kJ/mol (0.04%). That leaves out 1 whose repeat hadn't ended.", "products_less_reactants": {"enthalpy_at_298_K_kJ_per_mol": {"ωB97M-V": 376.9, "PBE0-D3(BJ)": 353.9, "r²SCAN-D4": 354.0, "ωB97M(2)": 377.6, "CCSD(T)": 377.3}, "agreement": "The 5 values agree on its sign. They span 24 kJ/mol, or 6% of ωB97M-V's.", "its_parts_kJ_per_mol": {"ωB97M-V electronic energy": 395.4, "spin–orbit shift": 0.0, "PBE0-D3(BJ) zero-point energy": -24.3, "heating to 298 K": 5.8}, "PBE0-D3(BJ)_entropy_at_298_K_J_per_mol_K": 124, "ωB97M-V_Gibbs_energy_at_1_bar_kJ_per_mol": {"298 K": 340, "500 K": 314, "700 K": 288}, "D3(BJ)_dispersion's_part_of_PBE0's_value_kJ_per_mol": 1.1}, "the_broken_bond_in_PBE0-D3(BJ)": {"ligand": "H", "distances_Å": {"Si–H": 1.475}, "bond_order": 0.91, "relaxed_force_constant_N_per_m": 294, "ligand's_intrinsic_charge_e": -0.11, "ligand's_Bader_charge_e": -0.65, "electronic_energy_to_part_the_unrelaxed_fragments_kJ_per_mol": 372, "their_relaxation_afterwards_kJ_per_mol": {"the rest": 0, "the ligand": 0}}, "ceilings_on_the_rate": {"method": "A rough ceiling, as no path was searched: the equilibrium constant, times the rate at which the two products would rejoin if every collision of hard spheres 5 Å across did so, and at most kT/h. A barrier to rejoining, a change of spin or the need to line up makes the real rate lower, perhaps by powers of ten. It's the forward rate alone, in the high-pressure limit, so a small molecule at a reactor's pressure can be far slower, and a surface far faster. The rates aren't checked against measurements, and an error of 10 kJ/mol changes one 8-fold at 300 °C. The methods share their entropies, whose error can be tenfold too, and isn't in the spread.", "200 °C": {"log10_of_the_rate_per_s": {"ωB97M-V": -24.5, "PBE0-D3(BJ)": -21.9, "r²SCAN-D4": -21.9, "ωB97M(2)": -24.6, "CCSD(T)": -24.5}, "spread_across_methods_in_powers_of_ten": 2.6, "in_ωB97M-V": {"set_by": "the products' parting", "ΔH_kJ_per_mol": 379, "log10_of_the_prefactor_of_exp(−ΔH/RT)_per_s": 17.4}}, "300 °C": {"log10_of_the_rate_per_s": {"ωB97M-V": -17.2, "PBE0-D3(BJ)": -15.1, "r²SCAN-D4": -15.1, "ωB97M(2)": -17.3, "CCSD(T)": -17.2}, "spread_across_methods_in_powers_of_ten": 2.2, "in_ωB97M-V": {"set_by": "the products' parting", "ΔH_kJ_per_mol": 380, "log10_of_the_prefactor_of_exp(−ΔH/RT)_per_s": 17.4}}, "400 °C": {"log10_of_the_rate_per_s": {"ωB97M-V": -12.1, "PBE0-D3(BJ)": -10.3, "r²SCAN-D4": -10.3, "ωB97M(2)": -12.1, "CCSD(T)": -12.1}, "spread_across_methods_in_powers_of_ten": 1.8, "in_ωB97M-V": {"set_by": "the products' parting", "ΔH_kJ_per_mol": 381, "log10_of_the_prefactor_of_exp(−ΔH/RT)_per_s": 17.5}}}, "species": [{"species": "SiH2Br2", "name": "dibromosilane", "formula": "H2Br2Si", "spin": "singlet", "starts_relaxed": {"by the learned potential": 16, "by DFT, until clearly higher": 3}, "in_PBE0-D3(BJ)": {"bonds_to_the_centre": [{"ligand": "H", "count": 2, "distances_Å": {"Si–H": 1.475}, "bond_order": 0.91, "relaxed_force_constant_N_per_m": 294, "ligand's_intrinsic_charge_e": -0.11}, {"ligand": "Br", "count": 2, "distances_Å": {"Si–Br": 2.205}, "bond_order": 0.95, "relaxed_force_constant_N_per_m": 237, "ligand's_intrinsic_charge_e": -0.25}], "angles_degrees": {"Br–Si–Br": [111], "Br–Si–H": [108], "H–Si–H": [113]}, "centre's_charge_e": {"intrinsic": 0.72, "Bader": 2.69}, "dipole_moment_D": 1.04, "highest_filled_level_eV": -8.6, "orbital_gap_eV": 7.78, "zero_point_energy_kJ_per_mol": 50.9, "entropy_at_298_K_J_per_mol_K": 310, "strongest_harmonic_infrared_bands_[cm⁻¹,km/mol]": [[469, 100], [832, 256], [935, 101], [2258, 57], [2276, 58]], "atoms_Å": "Si 0.000 0.000 0.000; H -0.042 1.092 -0.991; H -0.880 0.251 1.157; Br 2.071 -0.198 0.731; Br -0.661 -1.856 -0.988"}}, {"species": "SiHBr2", "name": "dibromohydridosilicon", "formula": "HBr2Si", "spin": "doublet", "⟨S²⟩_in_ωB97M-V": 0.752, "starts_relaxed": {"by the learned potential": 16, "by DFT, until clearly higher": 3}, "in_PBE0-D3(BJ)": {"bonds_to_the_centre": [{"ligand": "H", "count": 1, "distances_Å": {"Si–H": 1.489}, "bond_order": 0.91, "relaxed_force_constant_N_per_m": 270, "ligand's_intrinsic_charge_e": -0.1}, {"ligand": "Br", "count": 2, "distances_Å": {"Si–Br": 2.212}, "bond_order": 1.03, "relaxed_force_constant_N_per_m": 226, "ligand's_intrinsic_charge_e": -0.22}], "angles_degrees": {"Br–Si–Br": [111], "Br–Si–H": [108]}, "centre's_charge_e": {"intrinsic": 0.54, "Bader": 1.96}, "centre's_intrinsic_spin_population": 0.76, "dipole_moment_D": 0.86, "highest_filled_level_eV": -6.68, "orbital_gap_eV": 3.42, "zero_point_energy_kJ_per_mol": 26.7, "entropy_at_298_K_J_per_mol_K": 320, "strongest_harmonic_infrared_bands_[cm⁻¹,km/mol]": [[390, 22], [463, 107], [609, 14], [716, 84], [2172, 62]], "atoms_Å": "Si 0.000 0.000 0.000; H 1.089 -0.797 -0.630; Br 0.695 2.095 0.139; Br -0.383 -0.850 2.006"}}, {"species": "H", "name": "hydrogen atom", "formula": "H", "smiles": "[H]", "spin": "doublet", "⟨S²⟩_in_ωB97M-V": 0.75}], "run_times": ["search over shapes, conformers and spins, with the learned potential OrbMol-v2, 2 runs (4 to 5 atoms): 15 to 26 s each on 4 vCPUs (AMD EPYC).", "PBE0-D3(BJ) relaxations and vibrations, in the DFT code, 3 runs (1 to 5 atoms): 4 to 192 s each on 4 vCPUs (AMD EPYC, Intel Xeon).", "single points in four functionals, with PBE0's charges and bond orders, in the DFT code, 3 runs (1 to 5 atoms): 7 to 48 s each on 4 vCPUs (AMD EPYC, Intel Xeon).", "CCSD(T) in a triple-zeta basis, and MP2 in a quadruple-zeta one, in the DFT code, 2 runs (4 to 5 atoms): 16 to 35 s each on 8 vCPUs (AMD EPYC).", "CCSD(T) in a triple-zeta basis, and MP2 in a quadruple-zeta one, in the DFT code (1 atoms): 2 s on 4 vCPUs (AMD EPYC).", "PBE0-D3(BJ) single points of the two unrelaxed fragments, in the DFT code (4 atoms): 7 s on 4 vCPUs (AMD EPYC)."]}